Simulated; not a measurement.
{"formula": "PdAg4Au4", "space_group": "I4/mmm", "property": "optical response and colour of a metal", "method": {"name": "r²SCAN", "program": "dft", "known_error": "In our tests on 21 metals, its reflectance near 633 nm missed the measured one by 4 percentage points in the median, but by 19 to 28 in copper, TiN and AuAl₂, and in an earlier test by 38 in VN."}, "notes": ["The spectrum is that of independent particles, without local fields or spin–orbit coupling. The free electrons' damping isn't calculated, but taken as 0.1 eV. The transitions between bands are smeared by 0.1 eV, and their lifetimes, which would smooth peaks and dips, are left out.", "A reflectance is a flat surface's at normal incidence, and the colour is that of its mirror reflection in daylight. They and ε are means over polarisations. The film is free-standing and has that mean ε, and the sunlight is AM1.5G. The sphere is far smaller than the wavelength, and a value for a range is a mean over photon energy.", "r²SCAN puts the filled d bands of Ag and Au too high, so any transitions from them begin too low, in a true metal by some tenths of an eV.", "The lowest plasmon is taken as the first energy at which ε₁ rises through zero with an ε₂ under 2, or under 5 if that zero is sharp."], "structure": {"cell": {"a": 8.689, "c": 4.064}, "sites": [["Pd", "2a", 0, 0, 0], ["Ag", "8i", 0.3326, 0, 0], ["Au", "8h", 0.3345, 0.3345, 0]], "relaxed_in": "r²SCAN", "starting_structure": "a calculated one from the Alexandria database"}, "values": {"unscreened_plasma_energy_of_free_electrons_eV": 6.73, "least_unscreened_plasma_energy_over_polarisations_eV": 6.21, "polarisation_of_plasmon_and_onset": "across c", "lowest_plasmon_eV": null, "interband_onset_eV": null, "reflectance_percent": {"450 nm": 51, "550 nm": 64, "633 nm": 73, "650 nm": 75}, "permittivity_at_633_nm": {"ε1": -11, "ε2": 8.1}, "interband_ε2": {"0.5 eV": 110, "0.75 eV": 54, "1 eV": 23, "1.25 eV": 11, "1.5 eV": 7.5, "2 eV": 7.4, "3 eV": 6.8, "5 eV": 4.6}, "plasmonic_quality_−ε1/ε2_at_633_nm": 1.4, "colour_CIELAB": {"L*": 84, "a*": 3, "b*": 12, "C*": 13}, "sunlight_absorbed_by_an_opaque_piece_percent": 24, "daylight_through_a_10_nm_film_percent": 43, "width_of_hyperbolic_range_eV": 0.0, "absorption_of_a_small_sphere_in_water_um2_per_um3": {"400 to 700 nm": 30, "700 to 1350 nm": 2.5}, "mean_interband_ε2_from_800_to_2500_nm": 36}, "ground_state": {"method": "r²SCAN", "program": "dft", "energy_above_hull_meV_per_atom": 5, "magnetic_order": "none"}, "notes_on_the_results": {"notes": ["The free electrons' plasma energy is 6.73 eV (7.0 across c and 6.2 along c). The plasmon is given for light polarised across c, where the crystal conducts best. That polarisation's ε₁ first rises through zero at 6.39 eV, but with an ε₂ of 3.3 that is too damped to count as a plasmon. With such a loss a zero counts only if its width is under a fifth of its energy, and this one's width is more than that energy. That polarisation has no plasmon up to 24 eV.", "For light polarised across c, the ε₂ of the transitions between bands is already over 1 at 0.3 eV, the lowest energy that is looked at, so no onset is given.", "The absorption of a small sphere of it in water has no strong, clear peak between 0.5 and 5 eV, but rises to 88 μm² per μm³ by 5 eV. The sphere's plasmon needs ε₁ near −3.5 and a small ε₂."]}, "run_times": {"this_property": ["r²SCAN single point with independent-particle optics (9 atoms, 375 k-points, 137 bands, k·p interpolation between the k-points): 90 s on 4 vCPUs (AMD EPYC)."]}}